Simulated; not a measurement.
{"film": "amorphous MgSiO₃", "gas": "Kr", "method": "Plane-wave PAW DFT in VASP 6.6.1, at Γ, in fixed periodic cells with one neutral molecule or atom of the gas. The learned potential PET-MAD-S 1.6, with D3, proposed the sites and paths, and chose the optimiser's steps. Any structure here was then relaxed on r²SCAN+rVV10's own forces, with a cutoff of 400 eV and VASP's standard PAW datasets for most non-metals. Those settings also gave the vibrations, and leave multiple bonds such as N₂'s about 1% too long. Energies are single points at those structures, with more accurate datasets and a cutoff of 600 eV, in r²SCAN+rVV10, rev-vdW-DF2, PBE0-D3(BJ) and r²SCAN. The last lacks long-range dispersion, and any of them may prefer another site or path than the first's. Spin is assumed to be absent. Energies have no zero-point or thermal term, unless they say so.", "cells": "The film is modelled by 5 periodic cells, with no surface, which were chosen from 8 for a low energy and a wide gap. They were quenched from the melt, with springs to keep hot anions from pairing: 5 by the learned potential NEP89, under 1 GPa, at a median of about 9 K/ps. The learned potential PET-MAD-S 1.6 then annealed each briefly and kept whichever of 210 or more local disturbances lowered it, and r²SCAN+rVV10 relaxed it to zero stress. This case tried 5 of them, with their atoms relaxed again in VASP.", "check_against_measurements": "This case has no verdict of its own. r²SCAN+rVV10's medians, with zero-point energy, were compared with measurements by marks that were set beforehand. For He, Ne, H₂, O₂, Ar and N₂ in plain, melt-quenched amorphous SiO₂ they're 0.07 eV from silica glass's heats of solution on average, and five bind too strongly. That passes the mark of 0.1 eV, but is 64% of their mean size, so it shows little more than that they're small. SiO₂ of ordinary density that was built by bond switching does the same.", "known_errors": "These are in r²SCAN+rVV10, with percentages of the values' mean size. A case's cells scatter by 0.12 eV (33%) on average, as a standard deviation, so a median of five is itself rough. In cells of 22 films, nearly all of light elements, eight k-points, relaxing at the final settings, or single points in a second code (our DFT code) each moved the value by at most 0.006 eV (under 2%) on average, as did eight copies of the cell with one molecule, in the learned potential. A harder search from another seed found a site more than 0.05 eV lower in 1 of 30 cells, by 0.38 eV (57% of that one).", "film_alone": {"atoms_in_a_cell": {"Mg": 22, "O": 66, "Si": 22}, "density_g_per_cm3": 2.81, "median_gap_at_Γ_eV": {"r²SCAN+rVV10": 4.24, "rev-vdW-DF2": 3.65, "PBE0-D3(BJ)": 6.2, "r²SCAN": 4.34}}, "definitions": "A cell's energy of solution is that of moving one molecule or atom from the vacuum to the lowest site found in that cell, and is negative where it binds. The gas has to stay whole, with no new covalent bond, though it may bind to a metal's ion, and H₂O, NH₃, HF and H₂ to any cation. The potential relaxed it from dozens of starts in each cell, and r²SCAN+rVV10 from the lowest few of those. A real film also has rare sites that cells so small lack, which could hold the first of a gas more tightly. The gas's vibrations are harmonic, with the film held. One whose force constant is negative or under 0.05 eV/Å² is listed as soft, and is raised to that wherever it's used. The film's strain energy is that of its atoms as they stand, with the gas taken away, minus the relaxed film's. Two of the film's atoms count as bonded up to 0.33 Å beyond their covalent radii's sum, but not a metal to a metal, Si or Ge, nor two cations that only share an edge. A bond is listed as broken or made only if their distance also changes by more than 0.5 Å.", "cells_with_a_value": 5, "median_energy_of_solution_eV": {"r²SCAN+rVV10": 0.64, "rev-vdW-DF2": 0.84, "PBE0-D3(BJ)": 0.61, "r²SCAN": 0.98}, "methods_with_dispersion_agree": {"on_the_sign": true, "spread_eV": 0.23, "as_a_percent_of_r²SCAN+rVV10's": 36}, "r²SCAN+rVV10's_median_with_the_gas's_zero-point_energy_eV": 0.66, "by_cell": {"cell 1": {"energy_above_the_free_gas_eV": {"r²SCAN+rVV10": 0.34, "rev-vdW-DF2": 0.47, "PBE0-D3(BJ)": 0.32, "r²SCAN": 0.68}, "r²SCAN+rVV10": {"zero-point_energy_above_the_free_gas's_eV": 0.02, "gas's_wavenumbers_per_cm": [50, 100, 120], "nearest_contacts_Å": "Kr···O 2.92, Kr···O 2.94, Kr···O 2.95, Kr···Mg 3.12, Kr···O 3.26, Kr···Mg 3.32", "gas's_Bader_charge": -0.02, "from_its_centre_to_the_untouched_film's_nearest_atom_Å": 2.23, "film's_largest_move_Å": "O 0.69", "film's_strain_energy_eV": 0.31, "film's_bonds_changed": {"broken": {"Mg–O": 1}, "made": {"Mg–O": 3}}, "film's_atoms_within_4_Å_of_that_centre": "O -0.92 -0.08 -2.77; O 2.74 1.00 0.34; O -0.97 -1.85 2.09; Mg 1.08 -1.79 2.31; O -0.68 0.92 3.05; Mg -2.41 -1.34 -1.84; O 1.00 3.05 0.93; O 1.43 -2.82 -1.07; O -1.49 2.48 -1.67; O 1.78 -0.02 2.86; Mg -2.14 -0.40 2.65; O -3.36 -0.84 -0.02; Mg -0.49 3.45 -0.33; Si -1.83 1.30 -2.71; Si 2.54 2.49 0.92; Mg 1.00 -0.05 -3.59; O -0.91 -3.18 -1.93; Mg -0.34 2.90 2.58; O 2.46 -2.76 1.38; Mg 3.84 0.09 -0.95; O -1.79 3.33 1.20; Si 0.73 0.70 3.85"}}, "cell 2": {"energy_above_the_free_gas_eV": {"r²SCAN+rVV10": 0.01, "rev-vdW-DF2": 0.14, "PBE0-D3(BJ)": 0.0, "r²SCAN": 0.34}, "r²SCAN+rVV10": {"zero-point_energy_above_the_free_gas's_eV": 0.01, "gas's_wavenumbers_per_cm": [30, 70, 120], "nearest_contacts_Å": "Kr···O 2.85, Kr···O 3.02, Kr···O 3.07, Kr···Mg 3.09, Kr···O 3.14, Kr···O 3.35", "gas's_Bader_charge": 0.0, "from_its_centre_to_the_untouched_film's_nearest_atom_Å": 2.69, "film's_largest_move_Å": "Mg 1.08", "film's_strain_energy_eV": 0.09, "film's_bonds_changed": {"broken": {"Mg–O": 4}, "made": {"Mg–O": 7}}, "film's_atoms_within_4_Å_of_that_centre": "O 0.81 0.08 -2.74; O 0.92 -1.40 2.51; O -0.71 1.58 2.53; Mg -0.71 -0.54 2.96; O -2.72 1.38 0.79; O -1.14 -2.75 -1.53; O -1.14 -3.13 1.01; Mg 2.09 -2.79 -0.09; O 2.38 -1.92 -1.78; Si -1.92 2.42 1.73; Si 1.18 1.62 -3.08; Si 1.71 -1.23 -3.07; O -3.39 0.22 -1.62; Si -3.34 1.59 -0.74; O 2.46 1.97 -2.10; O -2.37 2.60 -1.49; Mg -1.55 -1.71 -3.07; O 3.23 -0.01 2.11; Mg -0.73 3.62 -1.17; O -0.05 2.62 -2.86; Si -0.70 -3.80 -0.42; Si 2.52 -1.29 2.69; O 1.20 3.74 -0.60; O -1.25 3.67 0.92"}}, "cell 3": {"energy_above_the_free_gas_eV": {"r²SCAN+rVV10": 1.11, "rev-vdW-DF2": 1.28, "PBE0-D3(BJ)": 1.08, "r²SCAN": 1.45}, "r²SCAN+rVV10": {"zero-point_energy_above_the_free_gas's_eV": 0.02, "gas's_wavenumbers_per_cm": [60, 90, 180], "nearest_contacts_Å": "Kr···O 2.71, Kr···O 2.82, Kr···Mg 2.87, Kr···O 2.91, Kr···Si 3.06, Kr···O 3.09", "gas's_Bader_charge": -0.01, "from_its_centre_to_the_untouched_film's_nearest_atom_Å": 2.3, "film's_largest_move_Å": "O 0.53", "film's_strain_energy_eV": 0.54, "film's_bonds_changed": "none", "film's_atoms_within_4_Å_of_that_centre": "O 2.13 -0.71 1.52; O -2.24 0.70 -1.56; Mg -1.63 -1.87 1.46; O 0.14 1.60 -2.43; Si -1.15 0.62 -2.76; O 0.19 -2.77 1.37; O -0.61 -0.89 -2.91; O -3.01 -0.32 0.90; O 0.32 2.27 2.21; O -0.63 3.14 -0.15; Mg 2.05 1.28 2.19; Si -3.18 0.79 -0.28; Si 1.55 -2.16 1.99; O -1.39 -0.77 3.02; O 1.95 2.79 0.45; Si 0.54 3.38 0.96; Mg 3.57 -0.59 0.26; O -3.13 2.28 0.32; Mg 1.17 -1.47 -3.45; O -2.21 -3.26 0.10; O 2.26 0.25 -3.24"}}, "cell 4": {"energy_above_the_free_gas_eV": {"r²SCAN+rVV10": 0.64, "rev-vdW-DF2": 0.84, "PBE0-D3(BJ)": 0.61, "r²SCAN": 0.98}, "r²SCAN+rVV10": {"zero-point_energy_above_the_free_gas's_eV": 0.02, "gas's_wavenumbers_per_cm": [100, 120, 160], "nearest_contacts_Å": "Kr···Mg 2.64, Kr···O 2.81, Kr···O 2.84, Kr···O 2.88, Kr···O 2.94, Kr···O 2.94", "gas's_Bader_charge": 0.0, "from_its_centre_to_the_untouched_film's_nearest_atom_Å": 2.61, "film's_largest_move_Å": "Mg 0.69", "film's_strain_energy_eV": 0.24, "film's_bonds_changed": {"broken": {"Mg–O": 1}, "made": {"Mg–O": 1}}, "film's_atoms_within_4_Å_of_that_centre": "Mg 2.30 -1.26 -0.32; O -0.70 2.68 -0.49; O -2.14 0.92 1.62; O -2.38 -1.53 0.55; O -0.56 -0.88 -2.75; O 0.94 -2.72 -0.62; O 2.92 0.66 0.25; Mg -0.47 1.33 2.69; O 1.97 -0.07 -2.36; O 1.64 0.61 2.57; Si -3.15 -0.20 1.10; O 1.44 -2.13 2.39; Si 0.94 -0.90 -3.33; O -2.38 1.51 -2.22; Si 0.37 3.60 0.29; O 0.34 3.10 1.86; Si -1.40 2.72 -2.02; Si 3.06 0.94 1.83; O -0.21 -0.43 3.71; Si 1.31 -0.82 3.41; Mg 0.22 -3.60 1.08; O -2.95 -1.58 -2.08; Mg 3.17 2.11 -1.09; Si -3.14 -2.38 -0.64"}}, "cell 5": {"energy_above_the_free_gas_eV": {"r²SCAN+rVV10": 0.76, "rev-vdW-DF2": 1.06, "PBE0-D3(BJ)": 0.68, "r²SCAN": 1.09}, "r²SCAN+rVV10": {"zero-point_energy_above_the_free_gas's_eV": 0.02, "gas's_wavenumbers_per_cm": [70, 110, 160], "nearest_contacts_Å": "Kr···O 2.74, Kr···O 3.00, Kr···O 3.04, Kr···O 3.06, Kr···O 3.08, Kr···O 3.09", "gas's_Bader_charge": 0.0, "from_its_centre_to_the_untouched_film's_nearest_atom_Å": 2.33, "film's_largest_move_Å": "Mg 1.40", "film's_strain_energy_eV": 0.38, "part_of_that_which_stays_once_the_film_is_relaxed_without_the_gas_eV": 0.1, "film's_bonds_changed": {"broken": {"Mg–O": 4}, "made": {"Mg–O": 3}}, "film's_atoms_within_4_Å_of_that_centre": "O 0.54 2.46 -1.09; O -1.68 -0.46 2.44; O 2.04 -0.20 -2.24; O -1.88 1.41 -1.96; O 0.11 -2.37 1.97; O 2.46 -1.74 0.71; O -3.03 -0.47 -0.47; O 0.56 -3.02 -0.57; O 0.90 -0.09 3.04; Si 1.26 -2.78 0.89; Mg 3.19 -0.05 0.17; Si -0.32 -1.14 2.98; Si -0.72 2.55 -2.01; O -1.79 -2.33 -1.58; Si -3.10 1.06 -0.95; Mg 0.74 1.84 3.01; O 3.17 1.61 -0.80; O -3.03 2.05 0.34; O -0.24 -0.39 -3.66; Si 1.26 -0.97 -3.47; Si -0.80 -3.58 -1.24; Mg -2.94 1.05 2.33; O -1.39 2.37 2.79; Si 2.97 1.16 -2.32; Si -3.31 -2.00 -0.98; Mg -3.00 -1.79 1.94"}}}, "notes_on_the_results": {"doubts": ["At cell 2's lowest site, the film has settled 0.09 eV below its first form, even with the gas taken out, so that energy counts from the settled film."]}, "run_times": ["r²SCAN+rVV10 relaxation and vibrations of the free gas, in VASP (1 atoms): 47 s on 16 vCPUs (AMD EPYC).", "single points in r²SCAN+rVV10, then rev-vdW-DF2, then r²SCAN, then PBE0-D3(BJ), in VASP, 18 runs (1 to 111 atoms): 177 to 1,423 s each on 16 vCPUs (AMD EPYC, Intel Xeon).", "r²SCAN+rVV10 relaxation of the film alone, in VASP, 15 runs (110 atoms): 108 to 1,250 s each on 16 vCPUs (AMD EPYC, Intel Xeon).", "the search for sites and paths with the learned potential PET-MAD-S 1.6, 5 runs (111 atoms): 7,750 to 10,975 s each on 16 vCPUs (AMD EPYC).", "r²SCAN+rVV10 relaxation of the gas at a site, in VASP, 10 runs (111 atoms): 145 to 349 s each on 16 vCPUs (AMD EPYC, Intel Xeon).", "r²SCAN+rVV10 search for the saddle at a top, in VASP, 48 runs (111 atoms): 303 to 2,851 s each on 16 vCPUs (AMD EPYC, Intel Xeon).", "r²SCAN+rVV10 relaxations from both sides of the highest top, in VASP, 5 runs (111 atoms): 1,146 to 1,635 s each on 16 vCPUs (AMD EPYC, Intel Xeon).", "single points in r²SCAN+rVV10, in VASP, 10 runs (110 atoms): 183 to 292 s each on 16 vCPUs (AMD EPYC, Intel Xeon).", "r²SCAN+rVV10 vibrations of the gas in the held film, in VASP, 10 runs (111 atoms): 355 to 554 s each on 16 vCPUs (AMD EPYC, Intel Xeon)."]}